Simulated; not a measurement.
{"formula": "KPbCl3", "space_group": "Cmcm", "property": "refractive index and optical absorption", "method": {"name": "r²SCAN with spin–orbit coupling, by independent particles, with the shift that would give HSE06's gap without the coupling, and without excitons, local fields or phonons", "program": "dft", "known_error": "In our tests it missed 15 measured gaps of compounds of Tl, Pb or Bi by 0.4 eV on average, mostly too low, and eight refractive indices were 4% too high."}, "notes": ["Each transition is smeared by 0.1 eV, which limits how well an onset is placed.", "If this is a halide perovskite, its gap with the coupling is far too narrow: in our tests by 0.5 eV with germanium, and in static cubic cells by 1.1 to 2.1 with tin and 1.5 with lead.", "The remaining notes are on the crystal's structure and ground state.", "Without spin–orbit coupling, the gap in r²SCAN+rVV10 of a halide of Tl or Pb is typically about 10% too narrow.", "With spin–orbit coupling a gap in r²SCAN+rVV10 is usually too narrow, so it needn't be nearer the real one than the gap without."], "values": {"refractive_index_at_long_wavelengths": 1.91, "electronic_permittivity": 3.66, "refractive_index_at_589_nm": 1.98, "refractive_index_at_589_nm_by_polarisation": {"along a": 1.99, "along b": 1.96, "along c": 2.0}, "birefringence_at_long_wavelengths": 0.019, "birefringence_at_589_nm": 0.032, "abbe_number": 17, "onset_of_direct_absorption_at_1_per_μm_eV": 3.63, "onset_above_band_gap_eV": 0.18, "onset_of_direct_absorption_at_10_per_μm_eV": 3.96, "direct_absorption_at_589_nm_per_μm": 0, "efficiency_of_an_ideal_solar_cell_0.5_μm_thick_by_direct_absorption_percent": 0.7}, "structure": {"cell": {"a": 4.179, "b": 13.52, "c": 10.459}, "sites": [["K", "4c", 0, 0.2496, 0.25], ["Pb", "4a", 0, 0, 0], ["Cl", "4c", 0, 0.9173, 0.25], ["Cl", "8f", 0, 0.3583, 0.561]], "relaxed_in": "r²SCAN+rVV10", "starting_structure": "a calculated one from the Open Quantum Materials Database"}, "ground_state": {"method": "r²SCAN+rVV10", "program": "dft", "energy_above_hull_meV_per_atom": 26, "magnetic_order": "none"}, "notes_on_the_results": {"notes": ["Every transition is moved up by 0.49 eV, which without the coupling would make the least direct gap 4.33 eV, as in HSE06. The coupling narrows r²SCAN's least direct gap by 0.75 eV, to 3.09 eV, which the shift makes 3.58 eV. It narrows r²SCAN's band gap by 0.75 eV, and the same change turns the 4.20 eV in HSE06 into 3.46 eV.", "Some polarisation reaches 1 per μm at 3.58 eV, and at 3.78 eV all of them do, a spread of 0.20 eV. By axis, it is first reached at 3.78 eV along a, 3.66 eV along b and 3.58 eV along c.", "Up to 11 eV, the mean ε₂, smoothed by 0.1 eV, has peaks of 2.2 at 4.6 eV, 4.9 at 5.8 eV and 4.1 at 7.1 eV.", "Without the coupling, by the same functional and shift, absorption would reach 1 per μm at 4.45 eV, which is 0.25 eV above its band gap of 4.20 eV; the spread between polarisations would be 0.51 eV; the index at 589 nm would be 1.93; the Abbe number would be 22.9; a film's efficiency would be 0.0%."]}, "run_times": {"this_property": ["r²SCAN single point, 2 runs (10 atoms): 10 s (48 k-points) and 18 s (144 k-points) on 4 vCPUs (Intel Xeon).", "r²SCAN single point with band energies, 3 runs (10 atoms, 48 k-points): from 13 s (bands at 7 k-points) to 22 s (bands at 53 k-points) on 4 vCPUs (Intel Xeon), summing to 50 s.", "HSE06 single point with band energies (10 atoms, 24 k-points, bands at 4 k-points): 19 s on 16 vCPUs (Intel Xeon).", "r²SCAN+SOC single point with band energies (10 atoms, 48 k-points, with a search for the band edges over many further k-points): 16 s on 16 vCPUs (Intel Xeon).", "r²SCAN+SOC single point with independent-particle optics (10 atoms, 96 k-points, 2,592-point k-mesh for the optics, 194 bands): 12 min on 16 vCPUs (Intel Xeon).", "r²SCAN single point with independent-particle optics (10 atoms, 96 k-points, 2,592-point k-mesh for the optics, 97 bands): 49 s on 16 vCPUs (Intel Xeon).", "r²SCAN single point with independent-particle optics (10 atoms, 81 k-points, 97 bands, k·p interpolation between the k-points): 61 s on 4 vCPUs (Intel Xeon).", "Together these used 3.7 vCPU-hours."]}}